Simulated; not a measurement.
{"formula": "MgNbRu2", "space_group": "P4/mmm", "property": "relaxed structure and formation energy", "method": {"name": "r²SCAN", "program": "dft", "known_error": "On alloys and other crystals with few anions or none in our tests, it missed measured formation enthalpies by 0.05 eV per atom and volumes by 1.5% on average. Its competing phases and elements may have used any of our builds. Put on one zero, their energies agreed within 0.13 meV per atom in nine of ten, but about one magnetic run in fifty ended in another state."}, "notes": ["A learned potential took the relaxation's first steps, and DFT finished it. No distortion of lower symmetry was looked for, except any that an order of spins or orbitals brings, so the crystal may be unstable against one.", "The hull is built from a list of measured and predicted phases of these elements, in the same method. Most of those were relaxed by a learned potential and then loosely by DFT, which in a few left the potential's cell as it was.", "In our tests the cohesive energies of 22 transition metals missed by 0.4 eV per atom on average, and a compound carries its elements' errors in proportion.", "The states at the Fermi level are averaged over about 0.1 eV.", "The formation energy is relative to hcp Mg, bcc Nb and hcp Ru."], "values": {"formation_energy_eV_per_atom": -0.312, "energy_above_hull_meV_per_atom": 0, "cohesive_energy_eV_per_atom": 5.5, "band_gap_eV": 0.0, "states_at_fermi_level_per_eV_per_atom": 0.44, "unenhanced_sommerfeld_coefficient_mJ_per_K2_per_mol_of_atoms": 1.04, "density_g_per_cm3": 8.63, "volume_Å3_per_atom": 15.36, "magnetic_order": "none", "dimensions_of_bonding": 3, "is_polar": false, "nearest_neighbours_Å": {"Nb–Ru": 2.67, "Mg–Ru": 2.75}, "neighbours": {"Mg": "8 Ru at 2.75 Å, 2 Nb at 3.12 Å and 4 Mg at 3.14 Å", "Nb": "8 Ru at 2.67 Å, 2 Mg at 3.12 Å and 4 Nb at 3.14 Å", "Ru": "4 Nb at 2.67 Å, 4 Mg at 2.75 Å and 5 Ru (1 at 2.99 and 4 at 3.14 Å)"}, "lowest_mixture_of_other_formulas": [{"formula": "MgNb2Ru3", "space_group": "P4/mmm", "share_of_atoms": 0.75, "formation_energy_eV_per_atom": -0.361, "structure_is_from": "OQMD"}, {"formula": "Mg3Ru2", "space_group": "P4_132", "share_of_atoms": 0.208, "formation_energy_eV_per_atom": -0.138, "structure_is_from": "the Materials Project"}, {"formula": "Ru", "share_of_atoms": 0.042}], "energy_above_that_mixture_meV_per_atom": -12}, "structure": {"cell": {"a": 3.136, "c": 6.247}, "sites": [["Mg", "1a", 0, 0, 0], ["Nb", "1b", 0, 0, 0.5], ["Ru", "2h", 0.5, 0.5, 0.2606]], "relaxed_in": "r²SCAN", "before_relaxation": {"source": "a calculated one from the Open Quantum Materials Database", "space_group": "P4/mmm", "cell": {"a": 3.155, "c": 6.276}, "sites": [["Mg", "1a", 0, 0, 0], ["Nb", "1b", 0, 0, 0.5], ["Ru", "2h", 0.5, 0.5, 0.2595]]}}, "notes_on_the_results": {"notes": ["Another structure of this formula, one from the Materials Project in space group Fm-3m, lies 9 meV per atom above the crystal.", "The relaxed crystal is itself among the listed phases, one from OQMD.", "No lower state came from starting with parallel spins."]}, "run_times": {"relaxation_and_ground_state": ["The learned potential PET-MAD, first guess at the structure, which DFT may not use (4 atoms): 9 s on 4 vCPUs (AMD EPYC).", "r²SCAN single point, 4 runs (4 atoms): from 6 s (150 k-points, spin-polarised) to 8 s (512 k-points, spin-polarised, light settings) on 4 vCPUs, summing to 28 s.", "r²SCAN relaxation (4 atoms, 576 k-points, 6 steps): 12 s on 4 vCPUs (AMD EPYC).", "r²SCAN relaxation (4 atoms, 3,388 k-points, 4 steps): 9 s on 16 vCPUs (AMD EPYC).", "r²SCAN single point with band energies (4 atoms, 810 k-points, bands at 306 k-points): 12 s on 4 vCPUs (Intel Xeon).", "Together these used 6.5 vCPU-minutes."]}}